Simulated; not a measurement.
{"formula": "BaAu2In2", "space_group": "Pnma", "property": "relaxed structure and formation energy", "method": {"name": "r²SCAN", "program": "dft", "known_error": "On alloys and other crystals with few anions or none in our tests, it missed measured formation enthalpies by 0.05 eV per atom and volumes by 1.5% on average. Its competing phases and elements may have used one too. Put on one zero, their energies agreed within 0.13 meV per atom in nine of ten, but about one magnetic run in fifty ended in another state."}, "notes": ["A learned potential took the relaxation's first steps, and DFT finished it. No distortion of lower symmetry was looked for, except any that an order of spins or orbitals brings, so the crystal may be unstable against one.", "The values with spin–orbit coupling rest on a further run, with no atom moved. All the others leave it out.", "The hull is built from a list of measured and predicted phases of these elements, in the same method. Most of those were relaxed by a learned potential and then loosely by DFT, which in a few left the potential's cell as it was.", "In our tests the cohesive energies of 22 transition metals missed by 0.4 eV per atom on average, and a compound carries its elements' errors in proportion.", "The states at the Fermi level are averaged over about 0.1 eV.", "A label such as Au1 counts that element's sites, in the structure's order.", "The formation energy is relative to bcc Ba, fcc Au and tetragonal In.", "Our list of phases has no other structure of this formula, so none was compared."], "structure": {"cell": {"a": 8.861, "b": 4.775, "c": 12.409}, "sites": [["Ba", "4c", 0.2209, 0.25, 0.1654], ["Au", "4c", 0.4099, 0.25, 0.478], ["Au", "4c", 0.4693, 0.25, 0.8384], ["In", "4c", 0.1032, 0.25, 0.4506], ["In", "4c", 0.1373, 0.25, 0.8572]], "relaxed_in": "r²SCAN", "before_relaxation": {"source": "a measured one from the Crystallography Open Database", "space_group": "Pnma", "cell": {"a": 8.755, "b": 4.712, "c": 12.368}, "sites": [["Ba", "4c", 0.2199, 0.25, 0.1661], ["Au", "4c", 0.4106, 0.25, 0.479], ["Au", "4c", 0.4739, 0.25, 0.8362], ["In", "4c", 0.1031, 0.25, 0.4508], ["In", "4c", 0.1403, 0.25, 0.8588]]}}, "values": {"formation_energy_eV_per_atom": -0.658, "energy_above_hull_meV_per_atom": 0, "cohesive_energy_eV_per_atom": 3.39, "band_gap_eV": 0.0, "states_at_fermi_level_per_eV_per_atom": 0.55, "unenhanced_sommerfeld_coefficient_mJ_per_K2_per_mol_of_atoms": 1.3, "density_g_per_cm3": 9.63, "volume_Å3_per_atom": 26.25, "magnetic_order": "none", "formation_energy_with_spin_orbit_eV_per_atom": -0.667, "band_gap_with_spin_orbit_eV": 0.0, "states_at_fermi_level_with_spin_orbit_per_eV_per_atom": 0.56, "dimensions_of_bonding": 3, "is_polar": false, "nearest_neighbours_Å": {"Au–In": 2.74, "Ba–Au": 3.28}, "neighbours": {"Ba": "7 Au at 3.28 to 3.64 Å and 9 In at 3.60 to 3.98 Å", "Au1": "4 In (1 at 2.74, 2 at 2.85 and 1 at 2.87 Å), 2 Au at 2.92 Å and 3 Ba (1 at 3.28 and 2 at 3.53 Å)", "Au2": "5 In at 2.84 to 2.95 Å and 4 Ba (2 at 3.63 and 2 at 3.64 Å)", "In1": "4 Au (1 at 2.74, 2 at 2.84 and 1 at 2.88 Å), 4 In (2 at 3.25 and 2 at 3.51 Å) and 4 Ba (1 at 3.68, 1 at 3.69 and 2 at 3.90 Å) [distorted cuboctahedron]", "In2": "5 Au (3 at 2.85, 1 at 2.87 and 1 at 2.95 Å), 2 In at 3.51 Å and 5 Ba (2 at 3.60, 1 at 3.89 and 2 at 3.98 Å)"}, "lowest_mixture_of_other_formulas": [{"formula": "BaAu3In3", "space_group": "Pmmn", "share_of_atoms": 0.467, "formation_energy_eV_per_atom": -0.584, "structure_is_by_analogy": true}, {"formula": "BaAuIn3", "space_group": "I4mm", "share_of_atoms": 0.333, "formation_energy_eV_per_atom": -0.616, "structure_is_by_analogy": true}, {"formula": "BaAu2", "space_group": "P6/mmm", "share_of_atoms": 0.2, "formation_energy_eV_per_atom": -0.816, "structure_is_from": "the Materials Project"}], "energy_above_that_mixture_meV_per_atom": -17}, "measured": ["Measured at an unlisted temperature: a = 8.755 Å, b = 4.712 Å and c = 12.368 Å (Dai and Corbett, Inorganic Chemistry, 2007; COD 4308151). The relaxed volume is 2.9% larger. In the measured cell, the relaxed fractional coordinates put every atom within 0.05 Å of its measured place.", "Measured: volume 25.51 Å³/atom (293 K, diffraction)."], "notes_on_the_results": {"notes": ["The relaxed crystal is itself among the listed phases, one from the Materials Project, and the Materials Project or the COD lists a sample in its space group.", "No lower state came from starting with parallel spins."]}, "run_times": {"relaxation_and_ground_state": ["r²SCAN single point, 2 runs (20 atoms): 20 s (60 k-points, light settings) and 21 s (24 k-points, spin-polarised) on 4 vCPUs (AMD EPYC).", "r²SCAN single point, 3 runs (20 atoms): from 13 s (60 k-points, spin-polarised, light settings) to 20 s (168 k-points) on 16 vCPUs (AMD EPYC), summing to 46 s.", "r²SCAN relaxation (20 atoms, 72 k-points, 4 steps): 19 s on 16 vCPUs (AMD EPYC).", "r²SCAN single point with band energies (20 atoms, 96 k-points, bands at 114 k-points): 30 s on 16 vCPUs (AMD EPYC).", "r²SCAN single point with density of states (20 atoms, 54 k-points, 432-point k-mesh for the density of states): 22 s on 16 vCPUs (AMD EPYC).", "r²SCAN+SOC single point with density of states (20 atoms, 54 k-points, 432-point k-mesh for the density of states): 1.7 min on 16 vCPUs (AMD EPYC).", "Together these used 61 vCPU-minutes."]}}